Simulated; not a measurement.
{"formula": "C13H10Cl2N2PdS", "space_group": "P-1", "property": "band gap", "method": {"name": "HSE06, without phonons or spin–orbit coupling, but for the values that name the coupling", "program": "dft", "known_error": ""}, "notes": ["Coordinates of k are in the reciprocal axes of the conventional cell."], "values": {"band_gap_eV": 2.29, "gap_type": "indirect", "valence_top_at": "zone-boundary point k = (0.5, 0, 0)", "conduction_bottom_at": "zone-boundary point k = (0, 0.5, 0)", "least_direct_gap_eV": 2.33, "least_direct_gap_at": "zone-boundary point k = (0.5, 0, −0.5)", "band_gap_with_spin_orbit_eV": 2.28}, "structure": {"cell": {"a": 7.151, "b": 8.648, "c": 11.021, "alpha": 105.06, "beta": 92.83, "gamma": 96.59}, "sites": [["N", "2i", 0.2247, 0.0881, 0.0074], ["N", "2i", 0.266, 0.9444, 0.9716], ["H", "2i", 0.0844, 0.4449, 0.3623], ["H", "2i", 0.0894, 0.4602, 0.8413], ["H", "2i", 0.1406, 0.3704, 0.135], ["H", "2i", 0.179, 0.9699, 0.3845], ["H", "2i", 0.2311, 0.3703, 0.9359], ["H", "2i", 0.2623, 0.0942, 0.7865], ["H", "2i", 0.2902, 0.3665, 0.7809], ["H", "2i", 0.3322, 0.9744, 0.5664], ["H", "2i", 0.41, 0.6951, 0.5019], ["H", "2i", 0.4378, 0.5394, 0.6615], ["Pd", "2i", 0.2784, 0.8125, 0.0935], ["C", "2i", 0.1151, 0.325, 0.3159], ["C", "2i", 0.1286, 0.2104, 0.3831], ["C", "2i", 0.1446, 0.2826, 0.1891], ["C", "2i", 0.1706, 0.055, 0.3284], ["C", "2i", 0.1882, 0.1281, 0.1323], ["C", "2i", 0.2019, 0.012, 0.2022], ["C", "2i", 0.2313, 0.4362, 0.8639], ["C", "2i", 0.3006, 0.9734, 0.7576], ["C", "2i", 0.3087, 0.884, 0.8464], ["C", "2i", 0.3379, 0.9047, 0.6349], ["C", "2i", 0.3594, 0.7273, 0.8113], ["C", "2i", 0.3829, 0.7475, 0.599], ["C", "2i", 0.3961, 0.6595, 0.6874], ["S", "2i", 0.3909, 0.6212, 0.9278], ["Cl", "2i", 0.0928, 0.2624, 0.5424], ["Cl", "2i", 0.3049, 0.6844, 0.2515]], "relaxed_in": "r²SCAN+rVV10", "starting_structure": "a measured one from the Crystallography Open Database"}, "ground_state": {"method": "r²SCAN+rVV10", "program": "dft", "energy_above_hull_meV_per_atom": 346, "band_gap_eV": 1.62, "magnetic_order": "none"}, "notes_on_the_results": {"notes": ["The gap with spin–orbit coupling is HSE06's, less the 0.01 eV that the coupling takes from the gap in r²SCAN on this structure."]}, "run_times": {"this_property": ["HSE06 single point with band energies (58 atoms, 18 k-points, bands at 8 k-points): 98 s on 32 vCPUs (Intel Xeon).", "r²SCAN single point, 2 runs (58 atoms): 13 s (18 k-points) and 43 s (72 k-points) on 16 vCPUs (Intel Xeon).", "r²SCAN single point with band energies, 3 runs (58 atoms, 18 k-points): from 23 s (bands at 30 k-points) to 39 s (bands at 80 k-points) on 16 vCPUs (Intel Xeon), summing to 88 s.", "r²SCAN+SOC single point with band energies (58 atoms, 18 k-points, with a search for the band edges over many further k-points): 56 s on 16 vCPUs (Intel Xeon).", "Together these used 1.8 vCPU-hours.", "Of these, the runs added for a study of the band edges with spin–orbit coupling (methods run: r²SCAN, r²SCAN+SOC) used 53 vCPU-minutes.", "A calculation may also rest on runs that weren't added for it."]}}